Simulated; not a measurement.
{"formula": "TiAl3", "space_group": "Pm-3m", "property": "dilute substitutional solute", "of": {"solute": "Ge"}, "method": {"name": "r²SCAN supercell, relaxed in a fixed cell and corrected for its strain", "program": "dft", "known_error": "In pure non-magnetic metals, plain r²SCAN missed 22 measured heats of solution by 0.13 eV on average and up to 0.5, 32 changes of volume by 0.6 Å³ and up to 3.8, with transition metals' the worst, and 18 bindings with a vacancy by 0.07 eV and up to 0.2, and all three heats at saturation were 0.3 to 0.7 eV too high; no compound was checked."}, "notes": ["One atom of Ge took the place of one of Al or Ti in a supercell of 48 atoms that repeats every 9.7 Å, and the atoms were relaxed in the fixed cell. Each of two unlike sites was calculated."], "caution": "The crystal's structure or ground state is in some doubt; see the notes after the results.", "values": {"replaces": "Al", "heat_of_solution_from_its_element_eV": 0.49, "chemical_potential_of_the_replaced_atom_for_that_heat_from_its_element_eV": -0.22, "heat_of_solution_at_saturation_eV": 0.62, "change_of_volume_Å3_per_solute_atom": 0.0, "strongest_binding_with_a_neighbouring_vacancy_that_is_not_rare_at_that_chemical_potential_eV": 0.18, "that_vacancy_is_of": "Ti"}, "structure": {"cell": {"a": 3.956}, "sites": [["Ti", "1a", 0, 0, 0], ["Al", "3c", 0, 0.5, 0.5]], "relaxed_in": "r²SCAN", "starting_structure": "a calculated one from the Materials Cloud three-dimensional crystals database, as copied in the data set Massive Atomic Diversity"}, "ground_state": {"method": "r²SCAN", "program": "dft", "energy_above_hull_meV_per_atom": 33, "magnetic_order": "none"}, "notes_on_the_results": {"notes": ["Its heat of solution on Al is 0.49 eV, counted from Ge (space group Fd-3m). That is for the growth of the host that favours the solute most, with a chemical potential, counted from the element at 0 K, of −0.22 eV for Al, in equilibrium with solid Ti₃Al₇ from Alexandria. The heat would be 0.94 eV on Ti, in the growth that favours each. So those differences needn't be site preferences. The Ge prefers the site of Al to that of Ti by 1.12 eV where the host is grown poorest in Al, and the site of Al to that of Ti by 0.24 eV where it is poorest in Ti. At saturation the heat on Al is 0.62 eV, with chemical potentials, counted from the elements at 0 K, of 0.00 eV for Ge and −0.09 eV for Al, in equilibrium with elemental Ge and solid Ti₂AlGe₃ from the Materials Project. The higher the heat at saturation, the less dissolves.", "With the Ge on Al, relaxing moves the nearest atoms: 4 Ti by 0.05 Å inwards; 8 Al by 0.03 Å outwards. The Ge stays on the site, and as nearest neighbours has 4 Ti at 2.75 Å and 8 Al at 2.83 Å. By the cell's stress and the host's bulk modulus, each atom of Ge would hardly change the crystal's volume, by 0.0 Å³. This state has no moments, and no run started with one on the solute.", "On Ti the Ge would change the volume by +4.6 Å³, and has 12 Al at 2.77 Å.", "Its binding energy with a vacancy of Ti at 2.80 Å is 0.18 eV, so they attract. There the Ge, which is on Al, moves 0.05 Å towards the empty site. With other neighbours it is 0.24 eV for Al at 2.80 Å. Each is counted from the solute and the vacancy in cells of their own, with every cell corrected for its strain. A lone vacancy takes 0.19 eV on Ti and 0.85 eV on Al, in the growth for which the heat of solution is given. A kind that takes over 0.3 eV more than the cheapest is rare, and its binding doesn't count.", "No site between the atoms was calculated. Each cell was relaxed again after the Ge, or a lone vacancy's neighbour, had been pushed 0.3 Å off its place, so that no symmetry could hold it. That gained no more than 0.02 eV. A lower form may still have been missed. Zero-point motion and the entropy of vibrations are left out.", "The remaining notes are on the crystal's structure and ground state.", "The crystal lies 33 meV per atom above another structure of this formula, in space group I4/mmm."]}, "run_times": {"this_property": ["Choice of a supercell: 3 s on 16 vCPUs (Intel Xeon).", "r²SCAN single point, 3 runs (4 atoms, 2,592 k-points): 10 to 18 s each on 4 vCPUs, summing to 45 s.", "r²SCAN single point, 12 runs: from 27 s (48 atoms, 3×3×3 k-mesh, spin-polarised) to 2.5 min (47 atoms, 6×6×6 k-mesh) on 16 vCPUs, summing to 14 min.", "r²SCAN relaxation in a fixed cell, 18 runs (3×3×3 k-mesh): from 16 s (48 atoms, 4 steps) to 43 s (47 atoms, 5 steps) on 16 vCPUs (AMD EPYC), summing to 8.6 min.", "Together these used 6.1 vCPU-hours.", "Its runs, timed or not, include those on the perfect crystal, but not any shared ones behind its elements' energies and its competing phases."]}}